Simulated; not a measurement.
{"formula": "Hf4Fe2Bi5", "space_group": "P2/m", "property": "Bader charges", "method": {"name": "r²SCAN+rVV10, with Bader's analysis of the density", "program": "our DFT code", "known_error": "In our tests on over 100 crystals, our DFT code's and VASP's mean charges of an element differed by 0.01 e in the median, and by about 0.3 e at most, in perchlorates, where our DFT code's match a calculation with all the electrons."}, "notes": ["Sites are numbered by element in the order of the structure's list, and are given only where an element's atoms differ by 0.05 e or more.", "A Bader charge is not an oxidation state: in a salt it's usually smaller, and in an alloy it also counts how the atoms share the space.", "Our own script averages the atoms' charges, and gives any maximum of the density on a bond between two like atoms of a non-metal or metalloid to those atoms.", "Electrons between the atoms, as in an electride, count as an atom's unless the density has a maximum there.", "The values leave out spin–orbit coupling.", "The remaining notes are on the crystal's structure and ground state.", "r²SCAN puts the magnetic metals Cr, Fe and Co too low in energy beside many of their compounds, so one that has been made can seem unstable, most of all where that element is among its competing phases.", "r²SCAN+rVV10 can give a metal moments that are too large, or that the real one lacks, and can choose the wrong order."], "values": {"mean_charges_e": {"Hf": 1.35, "Fe": -1.16, "Bi": -0.61}, "charges_of_unlike_sites_e": {"Bi1": -0.8, "Bi2": -0.53, "Bi3": -0.6}, "mean_basin_volumes_Å3": {"Hf": 16.7, "Fe": 15.8, "Bi": 39.8}}, "structure": {"cell": {"a": 8.509, "b": 3.349, "c": 11.346, "beta": 113.08}, "sites": [["Hf", "2m", 0.0381, 0, 0.7892], ["Hf", "2m", 0.2081, 0, 0.5498], ["Fe", "2n", 0.014, 0.5, 0.6124], ["Bi", "1b", 0, 0.5, 0], ["Bi", "2n", 0.3028, 0.5, 0.3518], ["Bi", "2n", 0.3564, 0.5, 0.8063]], "relaxed_in": "r²SCAN+rVV10", "starting_structure": "a calculated one from the Alexandria database"}, "ground_state": {"method": "r²SCAN+rVV10", "program": "our DFT code", "energy_above_hull_meV_per_atom": 162, "magnetic_order": "antiferromagnetic"}, "run_times": {"this_property": ["Our DFT code, r²SCAN+rVV10 single point with Bader charges (22 atoms, 180 k-points, spin-polarised): 4.6 min on 16 vCPUs (Intel Xeon)."]}}